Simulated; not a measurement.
{"formula": "AlPO4", "space_group": "P2_1", "property": "Seebeck coefficient against doping and temperature", "of": {"carriers": "electrons"}, "method": {"name": "Boltzmann equation at a constant relaxation time, on r²SCAN's bands with spin–orbit coupling", "program": "The DFT code and BoltzTraP2 26.3.1", "known_error": "In our only tests with gaps over 1 eV in r²SCAN, on three oxides and TiCoSb, whose gaps reach 2.2 eV, it fell short of all 14 measured coefficients, typically by a third. Our checks add no k-points between the lines that a note describes, so a value can occasionally be off by several times what they show, above all where many bands cross near an edge, as in a supercell."}, "notes": ["Each mass is that of one parabolic band with as many electrons and the same conductivity or Seebeck coefficient.", "The values without an axis are for grains of all orientations side by side. In so low a symmetry the axes are the conductivity's principal ones, which are found anew at each doping and temperature.", "While one sign of carrier conducts, the coefficient depends on how the relaxation time changes with energy, and not on its length. The second set of values has scattering in proportion to the density of states, which in doped crystals missed measurements by more, nearly always falling short, and sometimes had the wrong sign.", "The highest power factor is sought among the dopings of 10¹⁷ to 10²¹ per cm³ that give the coefficient the carriers' own sign, and leave the Fermi level within 0.5 eV of the gap.", "Doping only moves the Fermi level in the static crystal's bands, which is crude at 10²¹ per cm³. Phonon drag and polarons are left out, and whether the crystal can be so doped or so heated isn't calculated.", "The remaining notes are on the crystal's structure and ground state.", "A real form can lie above another if it is made at high pressure or temperature. DFT can also misrank two forms, as r²SCAN puts rutile above anatase, and hcp Co above bcc.", "The gap in r²SCAN is typically 20 to 30% too narrow, by our tests."], "caution": "The crystal's structure or ground state is in some doubt; see the notes after the results.", "structure": {"cell": {"a": 5.091, "b": 8.316, "c": 4.984, "beta": 119.2}, "sites": [["Al", "2a", 0.1709, 0, 0.4251], ["P", "2a", 0.1738, 0.3741, 0.247], ["O", "2a", -0.0557, 0.3855, 0.9057], ["O", "2a", 0.0805, 0.482, 0.4346], ["O", "2a", 0.1923, 0.2005, 0.3494], ["O", "2a", 0.52, 0.9296, 0.7043]], "relaxed_in": "r²SCAN", "starting_structure": "a measured one from the Crystallography Open Database"}, "values": {"net_doping_per_cm3": [1e+18, 1e+19, 1e+20, 1e+21], "seebeck_coefficient_microvolt_per_K": {"300 K": [-420, -228, -76, null], "600 K": [-510, -313, -135, null], "900 K": [-563, -366, -179, null]}, "seebeck_coefficient_with_scattering_by_density_of_states_microvolt_per_K": {"300 K": [-376, -187, -52, null], "600 K": [-464, -269, -100, null], "900 K": [-515, -319, -138, null]}, "seebeck_coefficient_by_axis_microvolt_per_K": {"best conducting": {"300 K": [null, null, null, null], "600 K": [null, null, -135, null], "900 K": [null, null, -179, null]}, "second": {"300 K": [null, null, null, null], "600 K": [null, null, -136, null], "900 K": [-563, -366, -179, null]}, "third": {"300 K": [-420, -227, -76, null], "600 K": [-509, -313, -136, null], "900 K": [-563, -366, -179, null]}}, "conductivity_over_relaxation_time_1e18_per_ohm_m_s": {"300 K": [null, null, 4.8, null], "600 K": [0.049, 0.49, 4.8, null], "900 K": [0.048, 0.48, 4.7, null]}, "conductivity_over_relaxation_time_by_axis_1e18_per_ohm_m_s": {"best conducting": {"300 K": [null, null, null, null], "600 K": [null, null, 4.8, null], "900 K": [null, null, 4.7, null]}, "second": {"300 K": [null, null, 4.8, null], "600 K": [null, null, 4.8, null], "900 K": [0.048, 0.48, 4.7, null]}, "third": {"300 K": [0.049, 0.49, 4.8, null], "600 K": [0.048, 0.48, 4.7, null], "900 K": [0.047, 0.47, 4.7, null]}}, "fermi_level_above_the_conduction_band_bottom_eV": {"300 K": [-0.06, 0.01, 0.13, null], "600 K": [-0.18, -0.05, 0.12, null], "900 K": [-0.31, -0.13, 0.09, null]}, "conductivity_mass_in_electron_masses": {"300 K": [null, null, 0.58, null], "600 K": [0.58, 0.58, 0.59, null], "900 K": [0.59, 0.59, 0.6, null]}, "seebeck_mass_in_electron_masses": {"300 K": [0.56, 0.56, 0.57, null], "600 K": [0.57, 0.57, 0.57, null], "900 K": [0.57, 0.57, 0.57, null]}, "highest_power_factor_over_relaxation_time_1e10_W_per_m_K2_s": {"300 K": null, "600 K": 8.8, "900 K": 16}, "doping_at_that_power_factor_per_cm3": {"300 K": null, "600 K": 1e+20, "900 K": 2e+20}, "seebeck_coefficient_at_that_power_factor_microvolt_per_K": {"300 K": null, "600 K": -130, "900 K": -131}, "gap_of_these_bands_eV": 6.28}, "ground_state": {"method": "r²SCAN", "program": "dft", "energy_above_hull_meV_per_atom": 10, "magnetic_order": "none"}, "notes_on_the_results": {"notes": ["The bands have a gap of 6.28 eV, against a gap of 6.28 eV without spin–orbit coupling.", "Within 0.3 eV of their bottom, the conduction bands have minima at Γ (one valley).", "The sums count the calculated bands' states within 1.2 eV of the band edges, with BoltzTraP2's limit on the Fermi function's argument (fd._FD_XMAX) set to 60. For the second set, our script finds the mean squared velocity at each energy in bins of 0.005 meV, on up to eight randomly shifted k-meshes.", "BoltzTraP2 interpolated the bands from 949 k-points that symmetry leaves distinct, and misses further points near the edges by about 1 meV. The crystal's lattice planes lie up to 8.3 Å apart, so each k-point near a band edge was put on a line of 12 across the zone, at right angles to those planes. As a check, the sums were repeated with lines of half as many, and with a Fourier series that is smoother from one line to the next, each time with other random shifts. That changes the given tables of Seebeck coefficients and conductivities by 5% or less, with a coefficient's size taken as at least 86 μV/K and at most 500. Any that it changes by over 5%, or doesn't give, is null, as is an axis's coefficient wherever its conductivity is. So is any mass or power factor that rests on one, or itself changes by over 10%, or whose best doping isn't settled.", "A Seebeck coefficient is also null where the Fermi level would lie over 0.5 eV beyond the gap, which wasn't calculated.", "The remaining notes are on the crystal's structure and ground state.", "The crystal's relaxation moved far from the starting structure.", "The crystal lies 10 meV per atom above another structure of this formula, a measured one (COD 9010367) in space group P3_121."]}, "run_times": {"this_property": ["r²SCAN+SOC single point with band energies, 3 runs (12 atoms, 48 k-points): from 16 s (bands at 35 k-points) to 86 s (bands at 217 k-points) on 16 vCPUs (Intel Xeon), summing to 2.2 min.", "r²SCAN+SOC single point with band energies, 3 runs (12 atoms, 48 k-points): from 92 s (bands at 221 k-points) to 2.1 min (bands at 220 k-points) on 16 vCPUs (Intel Xeon), summing to 5.2 min.", "BoltzTraP2, band interpolation and Boltzmann transport, 3 runs (12 atoms, 16 bands): from 27 s (540 irreducible k-points) to 34 s (949 irreducible k-points) on 4 vCPUs (AMD EPYC), summing to 90 s.", "BoltzTraP2, band interpolation and search for valleys (12 atoms, 16 bands, 294 irreducible k-points): 4 s on 4 vCPUs (Intel Xeon).", "Together these used 2.1 vCPU-hours."]}}